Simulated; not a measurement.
{"formula": "LaCo12B6", "space_group": "R-3m", "property": "magnetic ground state among collinear orders", "method": {"name": "r²SCAN", "program": "dft", "known_error": "On metals of V to Ni other than oxides and halides in our tests, it told rightly whether a magnet has a net moment or is an antiferromagnet in 82 of 96, made strong magnets' net moments 14% too large on average, and gave moments to 13 of 22 that have no magnetic order. Its competing phases and elements may have used one too. Put on one zero, their energies agreed within 0.13 meV per atom in nine of ten, but about one magnetic run in fifty ended in another state."}, "notes": ["The moments are spins alone, and a site's is that within a sphere whose radius is about 0.4 of its atom's shortest bond.", "A label such as Co1 counts that element's sites, in the structure's order.", "Moments that are too large can reverse the polarisation's sign, as they do in iron.", "In our tests r²SCAN made most magnetic metals' net moments too large, a few by over half. A weak moment can be several times too large, and even a large one may not be real."], "caution": "Some of these results are doubtful; see the notes after them.", "structure": {"cell": {"a": 9.422, "c": 7.408}, "sites": [["La", "3a", 0, 0, 0], ["Co", "18g", 0.3659, 0, 0.5], ["Co", "18h", 0.092, 0.908, 0.3707], ["B", "18h", 0.1468, 0.8532, 0.6245]], "relaxed_in": "r²SCAN", "starting_structure": "a calculated one from the Materials Project"}, "values": {"magnetic_order": "ferromagnetic", "kind_of_order_is_decided_in_this_method": true, "net_moment_μB_per_formula_unit": 9.56, "magnetisation_T": 0.59, "site_moments_μB": {"La": -0.11, "Co1": 0.48, "Co2": 1.34, "B": -0.07}, "spin_polarisation_at_fermi_level_percent": -26, "list_of_orders": [{"order": "parallel spins", "energy_meV_per_magnetic_atom": 0}, {"order": "spins opposed in none of the Co2–Co2 pairs at 2.43 Å, 1/12 of the Co1–Co2 pairs at 2.48 Å and 1/6 of the Co2–Co2 pairs at 2.50 Å", "energy_meV_per_magnetic_atom": 13.0}, {"order": "spins opposed in 1/3 of the Co2–Co2 pairs at 2.43 Å, none of the Co1–Co2 pairs at 2.48 Å and none of the Co2–Co2 pairs at 2.50 Å (0.7 to 1.3 μB on only 5/6 of the Co)", "energy_meV_per_magnetic_atom": 80}, {"order": "spins opposed in all of the Co2–Co2 pairs at 2.43 Å and none at 2.50 Å (1.4 μB on only half of the Co)", "energy_meV_per_magnetic_atom": 88}]}, "measured": ["The measured magnetic order is ferromagnetic, in an incommensurate conical structure (quoted by Vallet-Simond et al., Journal of Applied Physics, 2024).", "A real order can be non-collinear, or repeat over a longer distance than any of the few arrangements that are calculated.", "Measured: saturation moment per atom 0.285 μB (4 K, at 2 T).", "Measured: saturation moment per atom 0.285 μB (5 K, at 5 T)."], "ground_state": {"method": "r²SCAN", "program": "dft", "energy_above_hull_meV_per_atom": 0}, "notes_on_the_results": {"notes": ["By their coarse meshes of k-points, the list's energies can be several meV off.", "The polarisation is averaged over about 0.1 eV, and is negative since it favours the minority spin.", "This is the lowest state found from 12 collinear starts. The list's distances and energies, per magnetic atom, are from rougher runs with fewer k-points, on the structure relaxed from parallel spins. With the two compared states relaxed and with the full k-points, the best other state lies 10.8 meV per magnetic atom higher. The best other state turns over less often than the simplest orders do, as with two layers up and two down. Against parallel spins, one of the simplest lies at +67 meV per magnetic atom with the full k-points, and any that had only a rougher run may lie lower. The list leaves out further states, from +84 up. The atoms that count as magnetic here are half of the Co."]}}